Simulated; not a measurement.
{"formula": "Sr8AsP3Br4", "space_group": "R-3m", "property": "relaxed structure and formation energy", "method": {"name": "r²SCAN+rVV10", "program": "dft"}, "notes": ["A learned potential took the relaxation's first steps, and DFT finished it. No distortion of lower symmetry was looked for, except any that an order of spins or orbitals brings, so the crystal may be unstable against one.", "The hull is built from a list of measured and predicted phases of these elements, in the same method. Most of those were relaxed by a learned potential and then loosely by DFT, which in a few left the potential's cell as it was.", "A label such as Sr1 counts that element's sites, in the structure's order.", "Our list of phases has no other structure of this formula, so none was compared.", "The gap in r²SCAN+rVV10 is typically 20 to 30% too narrow, by our tests."], "caution": "Some of these results are doubtful; see the notes after them.", "structure": {"cell": {"a": 8.934, "c": 21.962}, "sites": [["Sr", "6c", 0, 0, 0.2632], ["Sr", "18h", 0.165, 0.835, 0.5961], ["As", "3a", 0, 0, 0], ["P", "9e", 0.5, 0, 0], ["Br", "3b", 0, 0, 0.5], ["Br", "9d", 0.5, 0, 0.5]], "relaxed_in": "r²SCAN+rVV10", "before_relaxation": {"source": "a calculated one from the Alexandria database", "space_group": "R-3m", "cell": {"a": 8.998, "c": 22.457}, "sites": [["Sr", "6c", 0, 0, 0.2645], ["Sr", "18h", 0.1644, 0.8356, 0.5972], ["As", "3a", 0, 0, 0], ["P", "9e", 0.5, 0, 0], ["Br", "3b", 0, 0, 0.5], ["Br", "9d", 0.5, 0, 0.5]]}}, "values": {"formation_energy_eV_per_atom": -1.834, "energy_above_hull_meV_per_atom": 1, "cohesive_energy_eV_per_atom": 4.03, "band_gap_eV": 1.71, "density_g_per_cm3": 3.9, "volume_Å3_per_atom": 31.63, "magnetic_order": "none", "dimensions_of_bonding": 3, "is_polar": false, "nearest_neighbours_Å": {"Sr–P": 3.0, "Sr–As": 3.03, "Sr–Br": 3.31}, "neighbours": {"Sr1": "3 P at 3.00 Å and 3 Br at 3.34 Å [SrP₃Br₃ octahedron, angles 84 to 96°]", "Sr2": "2 P at 3.00 Å, 1 As at 3.03 Å and 3 Br (1 at 3.31 and 2 at 3.34 Å) [SrP₂AsBr₃ octahedron, angles 84 to 96°]", "As": "6 Sr at 3.03 Å", "P": "6 Sr at 3.00 Å", "Br1": "6 Sr at 3.31 Å", "Br2": "6 Sr at 3.34 Å"}, "lowest_mixture_of_other_formulas": [{"formula": "Sr2PBr", "space_group": "R-3m", "share_of_atoms": 0.75, "formation_energy_eV_per_atom": -1.83, "structure_is_from": "Alexandria"}, {"formula": "Sr2AsBr", "space_group": "R-3m", "share_of_atoms": 0.25, "formation_energy_eV_per_atom": -1.848, "structure_is_from": "Alexandria"}], "energy_above_that_mixture_meV_per_atom": 1}, "notes_on_the_results": {"notes": ["Through its 3 P and 3 Br, Sr1 shares edges with 12 Sr, and corners with 6 Sr (Sr–P/Br–Sr 180°). Through its 1 As, 2 P and 3 Br, Sr2 shares edges with 12 Sr, and corners with 6 Sr (Sr–P/As/Br–Sr 180°).", "The formation energy is relative to fcc Sr (ferromagnetic in r²SCAN+rVV10, unlike the real metal; the moments lower that metal by about 8 meV per Sr atom), grey As, black P (measured enthalpies usually start from red P or else from white P, which lies higher) and solid Br₂.", "No moments survive from a start with parallel spins.", "Whether the band gap is direct is left open, since the calculated cell is nearly 4 copies of a smaller one, whose bands it folds together."], "on_the_method": {"known_error": "On compounds with a large volume per atom in our tests, it missed measured formation enthalpies by 0.06 eV per atom and volumes by 1.7% on average. Its competing phases and elements may have used any of our builds. Put on one zero, their energies agreed within 0.13 meV per atom in nine of ten, but about one magnetic run in fifty ended in another state."}}, "run_times": {"relaxation_and_ground_state": ["The learned potential PET-MAD, first guess at the structure, which DFT may not use (16 atoms): 17 s on 4 vCPUs (AMD EPYC).", "r²SCAN+rVV10 single point (16 atoms, 3×3×3 k-mesh, spin-polarised): 24 s on 4 vCPUs (Intel Xeon).", "r²SCAN+rVV10 single point (16 atoms, 108 k-points): 7 s on 16 vCPUs (Intel Xeon).", "r²SCAN+rVV10 relaxation (16 atoms, 3×3×3 k-mesh, 5 steps): 15 s on 16 vCPUs (Intel Xeon).", "r²SCAN+rVV10 single point with band energies (16 atoms, 3×3×3 k-mesh, bands at 35 k-points): 8 s on 16 vCPUs (Intel Xeon).", "r²SCAN+rVV10 single point with band energies (16 atoms, 3×3×3 k-mesh, bands at 3 k-points): 16 s on 4 vCPUs (Intel Xeon).", "Together these used 12 vCPU-minutes."]}}